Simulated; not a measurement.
{"film": "TiSi2", "face": "C49-TiSi₂(021)", "precursor": "Ti(C6H6)2", "co_reactants": ["SiH2I2"], "abbreviations": {"C6H6": "benzene, C6H6"}, "about": "A calculated cycle of thermal atomic layer deposition (ALD), in growth on one face of the film itself, so it says nothing of nucleation on another material. Its values are calculated, and use a measurement only where they say so. The precursor and the process may never have been tried, and volatility wasn't calculated. * marks an adsorbed species, (g) a gas and (s) a solid. Formulas show which atoms are joined, and no multiple bonds.", "caveat": "In rev-vdW-DF2's tests of this slab with Cl, CO and an adatom, a finer k-mesh than the energies' moved an energy of adsorption by up to 0.010 eV (0.7%), a wider cell (where the site was the same) by 0.01 eV (0.8%), and more held layers by 0.04 eV (3.3%), where the percentages are of those energies' mean size. By rev-vdW-DF2's static energies this ending would take up more Si even at the film's Si-poor limit, so a lone fragment here binds to a face that would probably be partly covered. The solid TiSi2 of a cycle's reactions is the usual form, against which this one's static energy is -0.015 eV an atom in rev-vdW-DF2. The film is taken to be this form of the crystal, though it may grow in another, or be amorphous.", "series": ["Thermal ALD on C49-TiSi₂(021) with SiH2I2, in which the metal's precursor changes", "Thermal ALD on C49-TiSi₂(021) from Ti(C6H6)2, in which the co-reactant changes", "Thermal ALD from Ti(C6H6)2 and SiH2I2, in which the film or its face changes"], "conditions": "Ti(C6H6)2 at 10 Pa for 2 s, then SiH2I2 at 100 Pa for 10 s, each followed by 5 s in vacuum.", "method": {"slab": "The slab was cut from the crystal at rev-vdW-DF2's lattice (a = 3.537, b = 13.585, c = 3.572 Å), and is 8.6 Å thick, with its lowest 56% of atoms held and Si outermost. In rev-vdW-DF2 it had the lowest surface energy, by only 0.1%, of 34 endings of 9 low-index faces that aren't polar, each in its smallest cell, at chemical potentials midway between those of the film's equilibria with its two neighbouring solids.", "dft": "Plane-wave PAW DFT in our DFT code. Each adsorbed fragment and each step was calculated alone on a slab about 11 to 14 Å wide. Learned potentials proposed poses and paths, and rev-vdW-DF2 gave the structures and the adsorbates' harmonic vibrations. r²SCAN+rVV10, optB88-vdW and RPBE are single points on those. optB88-vdW is close kin to rev-vdW-DF2, so their agreement shows little. RPBE has no dispersion, and can leave a molecule unbound on those structures, which acts as a false barrier to its landing, so its kinetics means little for bulky precursors.", "network": "The steps were listed by rule: the loss of each ligand, the scissions of small fragments, chosen transfers of H and of ligands, and the ways to volatile products. A step outside that list may be faster. A metal complex or silane that any of our cycles doses is taken only in the pose in which it lands, even where a step makes it on the face. Some have a form that is lower by 0.2 to about 2 eV, so such a step can be far too slow. A larger ligand breaks down only by the one or two routes that a rough search with the learned potential PET-MAD found easiest, and takes H in one order. That choice matters: for one Ru precursor, adding other cycles' carbon fragments cut the growth 7 to 600 times, and the precursor's own deposition thousands of times.", "rates": "Harmonic transition-state theory, on the adsorbates' own modes less a saddle's lowest, with those under 50 cm⁻¹ raised to that, and ideal gases with their full entropy. There's no tunnelling, and equivalent paths count once. Diffusion and a molecule's landing in its adsorbed state are assumed to have no barrier. An atom joins or leaves a solid, with no barrier, as a bare adatom. On a flat face a lone one usually lies well above the solid, so the last ligand may leave more easily at a real step or island. A metal atom can also do so with one of the face's O, as at a kink, and in a further run with one halogen. Either can give etching, which may or may not be real. Where DFT's layers of a compound film's own elements, or of Al or Zn, gather into islands, atoms also pass straight between those and the solids, which can speed etching as well as growth, though a step's values are a lone adatom's. Other atoms first have to leave theirs.", "simulation": "Our own mean-field rate equations, with 15 sites a nm² and nothing fitted to measurements, ran from the clean face for up to 100 cycles. Residues can go on building up for thousands, so even a growth that isn't marked as still changing may later fall, or stop. By-products never return, one with a metal, Si or B but no C or H leaves no faster than its vapour pressure in that functional allows (where it isn't also a reactant, and the calculated solids and 100 Pa of O2 can make it up; RPBE's is often many powers of ten above the others', and can give false etching), and the face keeps its structure. In a cycle, residues stay on top and block the face, and a solid that their chemical potentials favour is only noted. The precursor was also run by itself, on the steps that all its cycles on this face share, and once more with its metal's carbides, nitrides, oxides and phosphides free to grow and one atomic layer of the film within reach. Any carbon of its own can also become graphite, with no barrier, in a third such run, and in no other. In those three its own O, and its N except on a nitride, are crowded as its other fragments are. No other solid has a surface of its own, so the model can miss the growth of an oxide that ends a real window. The cycles ended sooner only where they repeated exactly, or were very slow to integrate. Any others are marked as still changing if their deposit varied by over 5% plus 0.005 atoms a nm² in the last 30, unless they swing. A swing's mean can depend on the time steps. The metal and each calculated compound of the film's two elements can grow, with no barrier to nucleation or to mixing, though a bare metal atom reaches a compound only through its pure solid, and one atomic layer of the earlier film can react in each cycle, or in the whole of a reactant's run by itself. Many windows rest on that depth. Si or B that nothing takes up stays adsorbed, so its dose limits itself by assumption. Bare foreign adatoms that are under 1e-20 a site name no solid, unless the face also holds islands of them, or bare carbon chains. A gas whose solids weren't calculated is assumed to have another halide's vapour pressure: TiI3 takes TiBr3's and TiI4 takes TiBr4's. In rev-vdW-DF2 at 300 °C, 37 pairs of one metal's like chlorides, bromides and iodides, of which at least one was under 100 Pa, differed by a mean 0.8 powers of ten (6% of the free energy of vaporisation), and Mo's and Rh's fluorides by up to 4.", "crowding": "A fragment's binding weakens as in DFT's layers of it, or of one with the same two or more atoms other than H, and steeply beyond the densest, which a small cell can make too sharp for a large ligand. Any other, and NH3, is raised by the layer's spreading pressure times its van der Waals footprint, and if it's volatile by at most its binding. Any attraction in DFT's layers is left out, unless single atoms gather into islands. A gas with a calculated vapour pressure counts as volatile above 1e-4 Pa, a sharp switch that can itself start or stop the growth. Only this cycle's own layers lend their curves, so another cycle on this face may crowd the same fragment differently. A molecule that may lie on top of the layer takes almost no room, so one that evaporates slowly can pile up past a layer. A metal complex's saddle is raised as its reactants are, and any other by the mean of its two sides. There are no hydrogen bonds between unlike species, so NH3 and H2O are hindered too much. In 5678 of our rev-vdW-DF2 calculations of a fragment or a saddle in a layer of another, made after this rule was chosen, the mean rise was 0.52 eV, and 0.80 eV by this rule, whose mean error was 0.50 eV (77% of the rises' mean size). 40% of those layers were of O, CO, Cl or F, and 75% on pure metals. A full layer can jam, since a step's products need their whole size in it, which can give a false lack of growth. Growth can be very sensitive to those sizes: making one residue 7% smaller cut one cycle's a hundredfold, and giving fragments that differ only in H their own sizes, in place of one, moved some onsets by over 200 K, in several functionals alike. The model also assumes that H crowds only H, that bare metal atoms crowd only each other, that a co-reactant's own O, N, halogen, Si, B, Al or Zn species crowd only each other (but for O beside a halide or oxide precursor), and that all the rest crowd each other. In DFT's layers those groups do crowd each other. The assumption stands in for a real layer's defects and for reactions on top of it, so the groups' amounts can add up to more than a real face holds. One further run has a single group. Where a layer was calculated in two cells, and its lone fragment binds more strongly in the wider one than in the narrower, that gain is left out, as is any smaller repulsion."}, "checks_against_measurements": ["This model missed our pass mark against published processes (70% of each outcome right, and temperatures within 50 K, better than guessing their median and 75% in order). So did an earlier version, whose cases guided its changes. It ran at its own doses, on flat faces, and is fitted to no case, but wasn't built blind to any. Growth counted, self-limited or not, at any temperature that the paper tried, unless one foreign solid stayed favoured. The figures are rev-vdW-DF2's. Its new cases are too few for a pass. Of 6 processes that grew the metal, it grew it in 3, but all of those are just old cases with one more dose. In 6 that grew an oxide or a nitride, it grew no metal, but nothing else either. For 7 precursors, its temperatures of decomposition were a mean 219 K from the published ones (42% of the absolute temperature; +162 K with its sign), or 120 K (23%; +40 K) if their carbon can become graphite, against 85 K for guessing their median. Many of the published ones are only upper bounds, and one is disputed. On the old cases, which are no test of the changes, it grew the metal in 19 of the 24 that did (RPBE in 4, and rev-vdW-DF2 in 2 if every adsorbate crowds every other), and wrongly in 3 of the 11 that didn't. It was off by 78 K (16%; +58 K) in 18 lowest reported temperatures of growth, against 47 K for guessing, and by 267 K (50%; +255 K) in 8 of decomposition, or 126 K (24%; +37 K) with graphite, against 86 K. Temperatures outside 50 to 650 °C count as those ends, and without graphite 9 of the 15 precursors didn't decompose below 650 °C. Most of the processes that grew the metal burn the ligands of Ru, Rh or Ir, and none confirms the model's growth from a chloride, or of a silicide or an aluminide.", "The model also missed our pass mark on published processes for Co, Cu, Ni, Pt, W and four nitrides, with no silicide or aluminide among them. They were listed beforehand, but the model was then changed after runs on closely related cycles, and a few weren't calculated. In rev-vdW-DF2 it grew the metal in 13 of 15 that did (7 if every adsorbate crowds every other, and 4 in RPBE), though two of those were only a Cu precursor's own decomposition. The count stayed at 13 until more of nitrogen's steps were added, which made it 14, but that came after these results had been seen, so the gain is no test. It grew the metal in just 2 of 12 more that had been set aside as poorer tests. It grew a conducting nitride in 2 of 10 that did, and only from 450 °C. Of 28 that gave an oxide, another nitride or nothing, it wrongly grew the conductor in 11 (4 with that crowding), and nothing in 14. With O₂ or O₃ as the only co-reactant, all 12 processes of Co, Cu, Ni and W really gave oxides, but it gave the metal in 7. It was off by a mean 122 K (23% of the absolute temperature; +89 K with its sign) in 11 lowest reported temperatures of growth, most of all on the nitrides, against 79 K for guessing their median. In 11 temperatures of decomposition, many only bounds and none on Cu or Ni, it was off by 264 K (51%; +264 K), or 135 K (26%; +84 K) with graphite, against 66 K. Those figures count as 650 °C the 2 that didn't grow below that, and the 7 that didn't decompose (1 with graphite).", "Against the tabulated enthalpies of 26 whole reactions of 12 precursors (halides, carbonyls and RuO₄), for each molecule of precursor, the mean absolute error was 1.57 eV (47% of the mean size) in rev-vdW-DF2, 1.59 (47%) in r²SCAN+rVV10, 1.94 (57%) in optB88-vdW and 1.76 (52%) in RPBE. Every one was too far uphill in every method, so the methods' spread doesn't show this error. VASP repeated three of them in all but RPBE, and was a further 0.05 to 0.36 eV uphill (2% to 13% of the error). In rev-vdW-DF2, 93 differences between them of over 0.3 eV (5.1 on average) were 15% off, and 95% had the right sign. So rev-vdW-DF2 missed our pass mark (0.5 eV and 15%). For 3 that burn two precursors' ligands, the mean absolute error was 5.53 eV (8.9% of the mean size) in rev-vdW-DF2, 4.46 (7.1%) in r²SCAN+rVV10, 5.67 (9.1%) in optB88-vdW and 4.88 (7.8%) in RPBE. So rev-vdW-DF2 missed our pass mark (the same).", "Against 15 barriers of small molecules on Ru, Rh, Ir and NiAl, derived from measurements (three are those of functionals that match molecular beams, one of them RPBE), the mean absolute error was 0.41 eV (46% of the mean size) in rev-vdW-DF2, 0.50 (55%) in r²SCAN+rVV10, 0.35 (39%) in optB88-vdW and 0.16 (18%) in RPBE. On average rev-vdW-DF2 put the 7 from the gas 0.56 eV (77%) too low, the 5 splittings on the surface 0.29 eV (31%) too low and the 3 recombinations 0.28 eV (22%) too high. In rev-vdW-DF2, 29 differences between them of over 0.2 eV (0.87 on average) were 58% off, and 86% had the right sign. So rev-vdW-DF2 missed our pass mark (0.2 eV and 25%, with differences under 50% off and 85% right in sign). RPBE met it. Trends between faces are barely tested. No measured case had a halogen, a precursor or a large ligand, or was on Mo or a silicide.", "Against 9 binding energies of H, O and small molecules on Ru, Rh and Ir, derived from measurements, the mean absolute error was 0.33 eV (29% of the mean size) in rev-vdW-DF2, 0.49 (43%) in r²SCAN+rVV10, 0.33 (29%) in optB88-vdW and 0.29 (25%) in RPBE. In rev-vdW-DF2, all of them were too strong. RPBE's error is mostly that of NH₃ and two alkanes, which it binds too weakly or not at all. In rev-vdW-DF2, 7 differences between them of over 0.2 eV (0.61 on average) were 25% off, and 100% had the right sign. So rev-vdW-DF2 missed our pass mark (0.2 eV and 25%, with differences under 50% off and 85% right in sign). Trends between faces are barely tested. No measured case had a halogen, a precursor or a large ligand, or was on Mo or a compound."], "this_network": {"fragments": 74, "steps": {"with a saddle": 86, "with no saddle on their lowest proposed path": 1, "with an estimated top": 3, "dropped, since a fragment of theirs falls apart by itself": 1}, "layers": 12}, "how_steps_are_given": "Each functional's list is the reaction energy and the barrier (electronic, in eV), and log10 of the rate constant per second at 200, 300 and 400 °C. All are for the bare face, and count from reactants that lie apart, so crowding changes them. A rate is the constant times each reactant's coverage, and a landing's is for one site at its dose's pressure. The bonds and the prefactor are rev-vdW-DF2's, and the prefactor goes with the electronic barrier at 300 °C. The lists of fastest steps rank only scissions, chosen transfers and desorption, and not additions or most other reverse steps, which may be faster.", "cycle": {"simulation": "rev-vdW-DF2's at 575 °C", "outcome": "self-limited growth, with solid C favoured", "its last cycle's balance for each Ti atom, to two figures, without traces but with side reactions, which an endless supply of gas can make huge": "Ti(C6H6)2(g) + 10 SiH2I2(g) → TiSi2(s) + 1.1 C6H6(g) + 8.2 SiI2(g) + 2.9 C2H2(g) + 10 H2(g) + 0.11 I2(g) + 3.6 I(g)", "route": "One closed route along that cycle's net flows, for one unit of TiSi2. Others run beside it, so its net reaction needn't be the balance.", "net": {"reaction": "Ti(C6H6)2(g) + 2 SiH2I2(g) → TiSi2(s) + C6H6(g) + 3 C2H2(g) + 2 H2(g) + 4 I(g)", "electronic energy, and free energy at 200, 300 and 400 °C with each gas at 1 bar, in eV": {"rev-vdW-DF2": [12.36, 7.86, 6.98, 6.1], "r²SCAN+rVV10": [12.83, 8.33, 7.45, 6.57], "optB88-vdW": [12.4, 7.9, 7.02, 6.14], "RPBE": [11.19, 6.69, 5.81, 4.92]}, "agreement": "The functionals agree on the sign at 300 °C, where they differ by up to 1.64 eV, or 24% of its mean size.", "by_other_methods": {"about": "Enthalpy at 298 K, partly from measurement. The gases and the solid's free atoms are in each method, in Gaussians, with rev-vdW-DF2's vibrations. The atoms condense by their elements' measured enthalpies of sublimation (CRC Handbook, 2000), and a compound forms from its elements in rev-vdW-DF2. It has no spin–orbit coupling, whose lowering of a heavy atom would put deposition further downhill. No rate or simulation uses it. Against the tabulated enthalpies of 12 reductions of gaseous halides and oxides by H₂, the mean absolute error was 0.46 eV (20% of the mean size) in ωB97M-V, 0.55 (23%) in ωB97M(2) and 0.35 (15%) in CCSD(T). So ωB97M-V missed our pass mark (0.5 eV and 15%). On the 26 reactions by which the slabs' methods were checked, the mean absolute error was 0.72 eV (21% of the mean size) in ωB97M-V, 0.85 (25%) in ωB97M(2) and 0.32 (9.4%) in CCSD(T). On the 3 that burn ligands, the mean absolute error was 1.68 eV (2.7% of the mean size) in ωB97M-V, 1.68 (2.7%) in ωB97M(2) and 0.32 (2.1%) in CCSD(T) (on the 1 that gave a value). No scored case had Rh or Ir.", "enthalpy_at_25_°C_eV": {"CCSD(T)": 11.24, "ωB97M-V": 10.42, "ωB97M(2)": 11.44}}}, "doses": [{"dose": "Ti(C6H6)2", "sum": "Ti(C6H6)2(g) + 2 Si* → TiSi2(s) + C6H6(g) + C2H2(g) + CHCC* + 3/2 H2(g) + C*", "steps": [{"step": "Ti(C6H6)2(g) → Ti(C6H6)2*", "rev-vdW-DF2": [-0.89, 0.0, 3.8, 3.7, 3.7], "r²SCAN+rVV10": [-0.98, 0.0, 3.8, 3.7, 3.7], "optB88-vdW": [-1.01, 0.0, 3.8, 3.7, 3.7], "RPBE": [0.12, 0.12, -2.5, -1.9, -1.5]}, {"step": "Ti(C6H6)2* → Ti(C6H6)* + C6H6*", "note": "Its top isn't a converged saddle, but is held where a learned potential's was.", "rev-vdW-DF2": [-2.13, 0.21, 10.3, 10.7, 10.9], "r²SCAN+rVV10": [-2.24, 0.14, 11.1, 11.3, 11.5], "optB88-vdW": [-2.12, 0.21, 10.3, 10.7, 11.0], "RPBE": [-1.99, 0.31, 9.2, 9.8, 10.2], "log10_prefactor": 12.5}, {"step": "Ti(C6H6)* → Ti(cyclo[CCHCHCHCHCH])* + H*", "rev-vdW-DF2": [0.39, 2.0, -6.8, -3.5, -1.1], "r²SCAN+rVV10": [0.36, 2.1, -7.9, -4.3, -1.8], "optB88-vdW": [0.42, 2.09, -7.8, -4.2, -1.7], "RPBE": [0.51, 2.14, -8.3, -4.7, -2.1], "bonds_at_the_saddle": "C–H 1.62 Å", "log10_prefactor": 14.1}, {"step": "Ti(cyclo[CCHCHCHCHCH])* → Ti* + cyclo[CCHCHCHCHCH]*", "rev-vdW-DF2": [0.94, -8.2, -4.5, -1.8], "r²SCAN+rVV10": [0.95, 2.14, -9.3, -5.4, -2.6], "optB88-vdW": [0.86, 1.95, -7.3, -3.7, -1.2], "RPBE": [0.76, 2.07, -8.5, -4.7, -2.0], "bonds_at_the_saddle": "Ti–C 2.40 Å", "log10_prefactor": 13.5}, {"step": "C6H6* → C6H6(g)", "rev-vdW-DF2": [0.49, 0.49, 10.6, 11.3, 11.8], "r²SCAN+rVV10": [0.51, 0.51, 10.4, 11.1, 11.6], "optB88-vdW": [0.58, 0.58, 9.6, 10.5, 11.1], "RPBE": [-0.18, 0.0, 13.0, 13.1, 13.1], "log10_prefactor": 15.6}, {"step": "cyclo[CCHCHCHCHCH]* → CHCHCHCHCHC*", "rev-vdW-DF2": [0.36, 1.13, 1.0, 2.9, 4.2], "r²SCAN+rVV10": [0.25, 1.21, 0.2, 2.2, 3.7], "optB88-vdW": [0.48, 1.26, -0.4, 1.8, 3.3], "RPBE": [0.85, 1.67, -4.7, -1.8, 0.2], "bonds_at_the_saddle": "C–C 2.15 Å", "log10_prefactor": 12.8}, {"step": "CHCHCHCHCHC* → CHCHCCHCHC* + H*", "rev-vdW-DF2": [-0.63, 0.7, 7.0, 8.1, 8.9], "r²SCAN+rVV10": [-0.63, 0.85, 5.5, 6.8, 7.8], "optB88-vdW": [-0.6, 0.71, 7.0, 8.1, 8.9], "RPBE": [-0.31, 0.79, 6.1, 7.4, 8.3], "bonds_at_the_saddle": "C–H 1.57 Å", "log10_prefactor": 14.3}, {"step": "CHCHCCHCHC* → CCHCHCCHC* + H*", "rev-vdW-DF2": [0.5, 0.89, 5.7, 7.1, 8.2], "r²SCAN+rVV10": [0.45, 0.9, 5.6, 7.1, 8.1], "optB88-vdW": [0.47, 0.9, 5.6, 7.0, 8.1], "RPBE": [0.35, 0.75, 7.2, 8.4, 9.2], "bonds_at_the_saddle": "C–H 1.59 Å", "log10_prefactor": 15.0}, {"step": "CCHCHCCHC* → CCHCHC* + CHC*", "rev-vdW-DF2": [0.37, 1.13, 1.1, 3.1, 4.5], "r²SCAN+rVV10": [0.36, 1.37, -1.5, 1.0, 2.7], "optB88-vdW": [0.41, 1.26, -0.3, 1.9, 3.5], "RPBE": [0.43, 1.43, -2.1, 0.4, 2.2], "bonds_at_the_saddle": "C–C 2.11 Å", "log10_prefactor": 13.0}, {"step": "CCHCHC* → CHCHC* + C*", "rev-vdW-DF2": [-0.46, 1.37, -1.1, 1.4, 3.2], "r²SCAN+rVV10": [-0.46, 1.48, -2.2, 0.5, 2.4], "optB88-vdW": [-0.51, 1.33, -0.6, 1.8, 3.5], "RPBE": [-0.29, 1.39, -1.3, 1.2, 3.0], "bonds_at_the_saddle": "C–C 2.14 Å", "log10_prefactor": 13.5}, {"step": "CHCHC* → CHCC* + H*", "rev-vdW-DF2": [0.44, 1.53, -1.4, 1.2, 3.0], "r²SCAN+rVV10": [0.39, 1.6, -2.2, 0.5, 2.4], "optB88-vdW": [0.44, 1.59, -2.0, 0.7, 2.6], "RPBE": [0.52, 1.63, -2.5, 0.3, 2.2], "bonds_at_the_saddle": "C–H 1.34 Å", "log10_prefactor": 14.6}, {"step": "CHC* + H* → C2H2*", "rev-vdW-DF2": [-0.1, 0.41, 8.8, 9.5, 10.0], "r²SCAN+rVV10": [-0.15, 0.45, 8.3, 9.1, 9.7], "optB88-vdW": [-0.12, 0.44, 8.4, 9.2, 9.7], "RPBE": [-0.25, 0.41, 8.7, 9.5, 10.0], "bonds_at_the_saddle": "C–H 1.56 Å", "log10_prefactor": 13.1}, {"step": "C2H2* → C2H2(g)", "rev-vdW-DF2": [2.42, 2.42, -7.8, -3.4, -0.4], "r²SCAN+rVV10": [2.62, 2.62, -9.9, -5.2, -1.9], "optB88-vdW": [2.34, 2.34, -6.9, -2.7, 0.2], "RPBE": [1.76, 1.76, -0.8, 2.3, 4.5], "log10_prefactor": 17.8}, {"step": "2 H* → H2*", "times": "3/2", "note": "Its top is the highest of several saddles.", "rev-vdW-DF2": [0.77, 0.95, 3.6, 5.5, 6.8], "r²SCAN+rVV10": [0.99, 1.16, 1.5, 3.7, 5.3], "optB88-vdW": [0.72, 0.92, 4.0, 5.9, 7.1], "RPBE": [0.57, 0.84, 4.9, 6.5, 7.7], "bonds_at_the_saddle": "H–H 0.77 Å", "log10_prefactor": 13.9}, {"step": "H2* → H2(g)", "times": "3/2", "rev-vdW-DF2": [0.05, 0.05, 11.1, 11.0, 11.0], "r²SCAN+rVV10": [0.04, 0.04, 11.2, 11.1, 11.0], "optB88-vdW": [0.06, 0.06, 11.0, 10.9, 10.9], "RPBE": [-0.01, 0.0, 11.7, 11.5, 11.4], "log10_prefactor": 11.5}, {"step": "Ti* → Ti(s)", "reaction_energy_eV": {"rev-vdW-DF2": 0.47, "r²SCAN+rVV10": 0.6, "optB88-vdW": 0.43, "RPBE": 0.49}}, {"step": "1/2 Ti(s) + Si* → 1/2 TiSi2(s)", "times": "2", "reaction_energy_eV": {"rev-vdW-DF2": -0.81, "r²SCAN+rVV10": -0.82, "optB88-vdW": -0.71, "RPBE": -0.78}}]}, {"dose": "SiH2I2", "sum": "2 SiH2I2(g) + CHCC* + C* → 2 C2H2(g) + 1/2 H2(g) + 4 I(g) + 2 Si*", "steps": [{"step": "SiH2I2(g) → SiH2I2*", "times": "2", "rev-vdW-DF2": [-0.49, 0.0, 4.7, 4.6, 4.4], "r²SCAN+rVV10": [-0.49, 0.0, 4.7, 4.6, 4.4], "optB88-vdW": [-0.59, 0.0, 4.7, 4.6, 4.6], "RPBE": [0.23, 0.23, -2.1, -1.5, -1.0]}, {"step": "SiH2I2* → SiHI2* + H*", "times": "2", "note": "In DFT further bonds parted beyond its top.", "rev-vdW-DF2": [-1.32, 0.16, 10.9, 11.2, 11.3], "r²SCAN+rVV10": [-1.37, 0.19, 10.5, 10.8, 11.0], "optB88-vdW": [-1.08, 0.25, 9.9, 10.3, 10.6], "RPBE": [-0.43, 0.4, 8.4, 9.0, 9.5], "bonds_at_the_saddle": "Si–H 1.57 Å", "log10_prefactor": 12.5}, {"step": "SiHI2* → SiHI* + I*", "times": "2", "rev-vdW-DF2": [-0.5, 0.09, 11.4, 11.6, 11.7], "r²SCAN+rVV10": [-0.71, 0.06, 11.8, 11.9, 11.9], "optB88-vdW": [-0.54, 0.02, 12.2, 12.2, 12.3], "RPBE": [-0.98, 0.02, 12.2, 12.2, 12.2], "bonds_at_the_saddle": "Si–I 3.54 Å", "log10_prefactor": 12.4}, {"step": "CHCC* → C2* + CH*", "rev-vdW-DF2": [0.15, 1.49, -2.3, 0.4, 2.2], "r²SCAN+rVV10": [0.05, 1.68, -4.3, -1.3, 0.8], "optB88-vdW": [0.21, 1.51, -2.5, 0.2, 2.1], "RPBE": [0.09, 1.6, -3.4, -0.6, 1.4], "bonds_at_the_saddle": "C–C 2.12 Å", "log10_prefactor": 13.5}, {"step": "SiHI* → SiI* + H*", "times": "2", "rev-vdW-DF2": [-0.48, 0.24, 11.2, 11.5, 11.8], "r²SCAN+rVV10": [-0.5, 0.36, 9.9, 10.5, 10.9], "optB88-vdW": [-0.37, 0.36, 9.9, 10.5, 10.9], "RPBE": [-0.46, 0.29, 10.7, 11.2, 11.5], "bonds_at_the_saddle": "Si–H 2.15 Å", "log10_prefactor": 13.7}, {"step": "SiI* → Si* + I*", "times": "2", "rev-vdW-DF2": [-0.3, 0.41, 8.1, 8.8, 9.4], "r²SCAN+rVV10": [-0.35, 0.48, 7.4, 8.2, 8.9], "optB88-vdW": [-0.33, 0.43, 7.8, 8.6, 9.2], "RPBE": [-0.04, 0.48, 7.3, 8.2, 8.8], "bonds_at_the_saddle": "Si–I 3.19 Å", "log10_prefactor": 12.4}, {"step": "C2* + H* → CHC*", "rev-vdW-DF2": [-0.37, 0.89, 4.1, 5.8, 6.9], "r²SCAN+rVV10": [-0.26, 1.03, 2.7, 4.5, 5.9], "optB88-vdW": [-0.4, 0.88, 4.2, 5.8, 6.9], "RPBE": [-0.35, 0.99, 3.0, 4.9, 6.1], "bonds_at_the_saddle": "C–H 1.50 Å", "log10_prefactor": 13.6}, {"step": "CH* + C* → CHC*", "rev-vdW-DF2": [0.67, 1.46, -2.6, 0.1, 2.0], "r²SCAN+rVV10": [0.9, 1.62, -4.4, -1.4, 0.7], "optB88-vdW": [0.71, 1.52, -3.3, -0.5, 1.5], "RPBE": [0.62, 1.4, -2.0, 0.6, 2.4], "bonds_at_the_saddle": "C–C 1.98 Å", "log10_prefactor": 12.9}, {"step": "CHC* + H* → C2H2*", "times": "2", "values": "as above"}, {"step": "C2H2* → C2H2(g)", "times": "2", "values": "as above"}, {"step": "2 H* → H2*", "times": "1/2", "values": "as above"}, {"step": "H2* → H2(g)", "times": "1/2", "values": "as above"}, {"step": "I* → I(g)", "times": "4", "rev-vdW-DF2": [2.81, 2.81, -15.5, -10.3, -6.7], "r²SCAN+rVV10": [2.89, 2.89, -16.2, -11.0, -7.3], "optB88-vdW": [2.77, 2.77, -15.0, -9.9, -6.4], "RPBE": [2.2, 2.2, -9.0, -5.0, -2.1], "log10_prefactor": 14.4}]}]}, "competing_reactions": {"fastest_steps_of_each_reactant_and_ligand": {"Ti(C6H6)2*": [{"step": "Ti(C6H6)2* → Ti(C6H6)* + C6H6*", "values": "as above"}, {"step": "Ti(C6H6)2* → Ti(C6H6)2(g)", "rev-vdW-DF2": [0.89, 0.89, 8.4, 9.8, 10.8], "r²SCAN+rVV10": [0.98, 0.98, 7.4, 9.0, 10.1], "optB88-vdW": [1.01, 1.01, 7.1, 8.7, 9.9], "RPBE": [-0.12, 0.0, 13.0, 13.1, 13.1], "log10_prefactor": 17.6}, {"step": "Ti(C6H6)2* → Ti(cyclo[CCHCHCHCHCH])(C6H6)* + H*", "rev-vdW-DF2": [-1.4, 0.46, 8.1, 8.7, 9.2], "r²SCAN+rVV10": [-1.56, 0.45, 8.1, 8.7, 9.2], "optB88-vdW": [-1.35, 0.55, 7.0, 7.8, 8.4], "RPBE": [-0.73, 1.11, 1.1, 3.0, 4.3], "bonds_at_the_saddle": "C–H 1.70 Å", "log10_prefactor": 12.7}], "SiH2I2*": [{"step": "SiH2I2* → SiH2I2(g)", "rev-vdW-DF2": [0.49, 0.49, 12.2, 12.9, 13.1], "r²SCAN+rVV10": [0.49, 0.49, 12.2, 12.9, 13.1], "optB88-vdW": [0.59, 0.59, 11.1, 12.0, 12.6], "RPBE": [-0.23, 0.0, 13.0, 13.1, 13.1], "log10_prefactor": 17.2}, {"step": "SiH2I2* → SiH2I* + I*", "note": "In DFT further bonds parted beyond its top.", "rev-vdW-DF2": [-1.62, 0.03, 12.1, 12.1, 12.1], "r²SCAN+rVV10": [-1.76, 0.05, 11.9, 11.9, 11.9], "optB88-vdW": [-1.47, 0.11, 11.2, 11.4, 11.5], "RPBE": [-1.18, 0.28, 9.5, 9.9, 10.3], "bonds_at_the_saddle": "I–Si 2.48 Å", "log10_prefactor": 12.4}, {"step": "SiH2I2* → SiHI2* + H*", "values": "as above"}], "C6H6*": [{"step": "C6H6* → C6H6(g)", "values": "as above"}, {"step": "C6H6* → cyclo[CCHCHCHCHCH]* + H*", "rev-vdW-DF2": [-0.36, 1.11, 1.9, 3.7, 5.0], "r²SCAN+rVV10": [-0.51, 1.12, 1.8, 3.6, 4.9], "optB88-vdW": [-0.28, 1.25, 0.4, 2.5, 3.9], "RPBE": [-0.01, 1.47, -1.9, 0.6, 2.3], "bonds_at_the_saddle": "C–H 1.54 Å", "log10_prefactor": 13.5}]}, "the_precursor_alone": {"about": "One dose and purge of the precursor on the clean face at 400 °C, in rev-vdW-DF2's simulation.", "gases_given_off_less_taken_up_per_nm2": {"Ti(C6H6)2(g)": -2.8, "C6H6(g)": 2.8, "H2(g)": 0.84}, "left_on_each_nm2": {"Si*": 3.8, "Ti(C6H6)*": 1.5, "Ti(cyclo[CCHCHCHCHCH])*": 1.2, "C*": 0.17, "CHCC*": 0.15}, "one_of_its_routes": "Ti(C6H6)2(g) → Ti(C6H6)* + C6H6(g)", "steps": [{"step": "Ti(C6H6)2(g) → Ti(C6H6)2*", "values": "as above"}, {"step": "Ti(C6H6)2* → Ti(C6H6)* + C6H6*", "values": "as above"}, {"step": "C6H6* → C6H6(g)", "values": "as above"}]}, "by_thermodynamics": {"about": "Each reactant's most favourable overall reaction by itself or with the film, whatever its rate, among the calculated solids and this network's gases, by rev-vdW-DF2's free energy at 300 °C.", "Ti(C6H6)2": {"reaction": "11/3 TiSi2(s) + Ti(C6H6)2(g) → 22/3 SiC(s) + 14/3 TiC(s) + 6 H2(g)", "electronic energy, and free energy at 200, 300 and 400 °C with each gas at 1 bar, in eV": {"rev-vdW-DF2": [-7.34, -10.82, -11.26, -11.71], "r²SCAN+rVV10": [-8.46, -11.94, -12.38, -12.83], "optB88-vdW": [-8.57, -12.06, -12.5, -12.94], "RPBE": [-3.39, -6.87, -7.31, -7.76]}, "agreement": "The functionals agree on the sign at 300 °C, where they differ by up to 5.19 eV, or 48% of its mean size."}, "SiH2I2": {"reaction": "1/2 TiSi2(s) + SiH2I2(g) → 2 Si(s) + 1/2 TiI4(g) + H2(g)", "electronic energy, and free energy at 200, 300 and 400 °C with each gas at 1 bar, in eV": {"rev-vdW-DF2": [-0.34, -0.53, -0.57, -0.6], "r²SCAN+rVV10": [-0.32, -0.51, -0.55, -0.59], "optB88-vdW": [-0.55, -0.74, -0.78, -0.82], "RPBE": [-0.18, -0.37, -0.41, -0.44]}, "agreement": "The functionals agree on the sign at 300 °C, where they differ by up to 0.37 eV, or 64% of its mean size."}}, "decomposition_in_the_gas": {"method": "Single points in Gaussian bases in our DFT code, on PBE0-D3(BJ) structures, for the single steps that a search with the learned potential OrbMol-v2 found likeliest. Saddles have transition-state theory's rates, and bonds that break without one a ceiling, from rejoining at every collision. The rates are for 10 Pa of the vapour in 100 Pa of N2, and are forward ones alone, so less is lost where the products rejoin. Surfaces, chains and routes of several steps aren't counted, and can be far faster. Against 5 measured rates of silanes' and aluminium alkyls' eliminations at high pressure, the rates were off by a mean factor of 18.1 in ωB97M-V, 19.8 in PBE0-D3(BJ) and 86.0 in r²SCAN-D4. As free-energy barriers, in ωB97M-V, 8 differences between them of over 0.2 eV (0.68 on average) were 29% off, and 100% had the right sign. So ωB97M-V missed our pass mark (tenfold, with differences under 50% off and 85% right in sign). No transition metal's rate was checked, nor the slowing at low pressure. These rates aren't in the simulation.", "Ti(C6H6)2": {"fastest_at_400_°C": "Ti(C6H6)2 → Ti(C6H6) + C6H6", "doubts": ["Some of these results are doubtful; see the notes after them."], "log10 of a ceiling on the calculated channels' forward rate per second at 200, 300 and 400 °C": {"ωB97M-V": [-10.7, -5.3, -1.5], "PBE0-D3(BJ)": [-13.1, -7.3, -3.2], "r²SCAN-D4": [-14.2, -8.2, -4.0], "ωB97M(2)": [-18.5, -11.7, -7.0], "CCSD(T)": [-18.9, -12.1, -7.3]}, "notes_on_the_results": {"doubts": ["The fastest channel, Ti(C6H6)2 → Ti(C6H6) + C6H6, needs a change of spin, so its real rate may be lower by many powers of ten.", "ωB97M-V's energy of Ti(C6H6)2 → Ti(C6H6) + C6H6 is 75 kJ/mol below CCSD(T)'s 360 (both electronic), so the main value is unsure.", "The energy of Ti(C6H6)2 → Ti(C6H6) + C6H6 by ωB97M(2) lies 39 kJ/mol outside the other functionals' 286 to 318 (all electronic). Either side may be wrong."]}}, "SiH2I2": {"fastest_at_400_°C": "SiH2I2 → SiHI + HI", "log10 of the calculated channels' forward rate per second at 200, 300 and 400 °C": {"ωB97M-V": [-13.2, -8.7, -5.7], "PBE0-D3(BJ)": [-14.2, -9.5, -6.2], "r²SCAN-D4": [-14.1, -9.3, -6.1], "ωB97M(2)": [-13.8, -9.3, -6.1], "CCSD(T)": [-13.5, -9.0, -5.8]}}}}, "simulated_growth": {"about": "Simulated every 25 °C. Growth is the metal's atoms a nm² in the last cycle, and counts from 0.15. It's unlimited, as in chemical vapour deposition, if it's over 30 or if a dose of the precursor by itself still deposits over a quarter as much after 200 to 1,900 s of it, on the shared steps, which lack any traps or routes that this cycle's add. That deposit may then still be changing, by tenfold or more. What one reactant deposits otherwise is named at about that share, and etching is a net loss of the metal. Such rates assume an endless supply of gas. Self-limited growth needn't be saturated, since the cycle may clear the residues that stop a reactant by itself. A window is where growth is self-limited, the metal's share of the deposit is within 9 at.% of the film's, the precursor doesn't go on depositing with its residues, and no foreign solid is named. One is named only if it's favoured at the end of every dose (in unlimited growth, of the precursor's), among the elements and the incomplete set of compounds, nearly all binary, that were calculated. The face also has to hold over one atom a nm² of each of its foreign elements, even if only in whole ligands, so a solid may be favoured within a window too. Of several, the one that gains most for each of its atoms is named, though another may be more stable. All four functionals put every checked deposition from a halide, a carbonyl or RuO4 too far uphill, by about half of its enthalpy's mean size, so a lack of growth, or etching, may be false even where they agree.", "doubt": "Any metal from the precursor by itself grows at this compound face's rates, though it would soon cover the face, so such growth may be false. The precursor's carbon has no sink in the model's main runs, so any that stays shuts the face, and limits the growth by assumption. A lack of deposition by the precursor alone, or a window's upper end, is therefore no sign that it's stable. In the other limit, if its carbon can also become graphite with no barrier, which may be too easy, the precursor alone first goes on depositing at 400 °C in rev-vdW-DF2. Only bare C atoms and chains become graphite, so any other fragments can jam the face, and delay that by over 100 K. ", "rev-vdW-DF2": {"outcomes": {"50 to 75 °C": "no growth of TiSi2, with solid SiC favoured", "100 to 550 °C": "no growth of TiSi2, with solid C favoured", "575 to 600 °C": "self-limited growth, with solid C favoured", "625 to 650 °C": "self-limited growth, with solid C favoured; the precursor by itself deposits more if its residues can form TiC"}, "°C": [100, 150, 200, 250, 300, 350, 400], "Ti in a cycle": [0, 0, 0, 0, 0, 0, 0], "Si in a cycle": [0, 0, 0, -0.0058, 0, 0.0087, 0.0051], "Ti from the precursor alone, with no sink for its carbon": [0, 0, 0, 0, 0, 0.013, 0.015], "Ti from the precursor alone, if its residues can form solids, and its carbon graphite, with no barrier": [0, 0, 0, 0, 0, 0.014, 0.26], "still_changing_in_the_last_cycle": "350 °C", "C left in broken ligands by its first dose": [0.045, 0.071, 0.1, 0.14, 0.22, 1.0, 7.7], "at_400_°C_where_the_cycles_give_no_growth": {"left_on_each_nm2": {"Si*": 13, "CHCC*": 4.9, "CCHCHC*": 0.21, "C2*": 0.15}, "most_limiting_step": "C2H2* → C2H2(g), in the dose and purge of SiH2I2. Its barrier on the bare face is 2.42 eV. Made ten times faster both ways, it raises the growth a few cycles later from 0.0025 to 0.012, the most of 26 tried that pile up no residue. Over the last 20 of 200 more cycles the mean growth is 0.0094 with that haste, and 0.0026 without."}}, "r²SCAN+rVV10": {"outcomes": {"50 to 75 °C": "no growth of TiSi2", "100 to 125 °C": "no growth of TiSi2, with solid SiC favoured", "150 to 575 °C": "no growth of TiSi2, with solid C favoured", "600 to 650 °C": "self-limited growth, with solid C favoured"}, "°C": [100, 150, 200, 250, 300, 350, 400], "Ti in a cycle": [0, 0, 0, 0, 0, 0, 0], "Si in a cycle": [0, 0, 0, 0, 0, 0.0069, 0], "Ti from the precursor alone, with no sink for its carbon": [0, 0, 0, 0, 0, 0, 0.022], "Ti from the precursor alone, if its residues can form solids, and its carbon graphite, with no barrier": [0, 0, 0, 0, 0, 0, 0.046], "still_changing_in_the_last_cycle": "375 °C", "C left in broken ligands by its first dose": [0, 0.0061, 0.01, 0.028, 0.048, 0.18, 1.8], "at_400_°C_where_the_cycles_give_no_growth": {"left_on_each_nm2": {"Si*": 14, "CHCC*": 4.1, "CCHCHC*": 0.96, "SiI*": 0.37}, "most_limiting_step": "None was confirmed. Making I* → I(g) ten times faster both ways raises the growth a few cycles later from 4.3e-05 to 0.00053, the most of 29 tried that pile up no residue, but that gain fades. Over the last 20 of 200 more cycles the mean growth is 5.2e-06 with that haste, and 0.00019 without. No other step was followed so long."}}, "optB88-vdW": {"outcomes": {"50 °C": "no growth of TiSi2", "75 to 125 °C": "no growth of TiSi2, with solid SiC favoured", "150 to 500 °C": "no growth of TiSi2, with solid C favoured", "525 °C": "no growth of TiSi2, with solid C favoured; the precursor by itself deposits more if its residues can form TiC", "550 to 650 °C": "self-limited growth, with solid C favoured; the precursor by itself deposits more if its residues can form TiC"}, "°C": [100, 150, 200, 250, 300, 350, 400], "Ti in a cycle": [0, 0, 0, 0, 0, 0.011, 0.0084], "Si in a cycle": [0, 0, 0, 0, 0.0069, 0.022, 0.017], "Ti from the precursor alone, with no sink for its carbon": [0, 0, 0, 0, 0, 0.021, 0], "Ti from the precursor alone, if its residues can form solids, and its carbon graphite, with no barrier": [0, 0, 0, 0, 0, 0.066, 0.96], "still_changing_in_the_last_cycle": "350 to 400 °C", "C left in broken ligands by its first dose": [0, 0, 0, 0.015, 0.031, 0.2, 2.0], "at_400_°C_where_the_cycles_give_no_growth": {"left_on_each_nm2": {"Si*": 13, "CHCC*": 5.0, "C2*": 0.14, "CCHCHC*": 0.075}, "most_limiting_step": "C2H2* → C2H2(g), in the dose and purge of SiH2I2. Its barrier on the bare face is 2.34 eV. Made ten times faster both ways, it raises the growth a few cycles later from 0.0084 to 0.032, the most of 21 tried that pile up no residue. Over the last 20 of 200 more cycles the mean growth is 0.033 with that haste, and 0.0084 without."}}, "RPBE": {"outcomes": {"50 to 650 °C": "no growth of TiSi2"}, "°C": [100, 150, 200, 250, 300, 350, 400], "Ti in a cycle": [0, 0, 0, 0, 0, 0, 0], "Si in a cycle": [0, 0, 0, 0, 0, 0, 0], "Ti from the precursor alone, with no sink for its carbon": [0, 0, 0, 0, 0, 0, 0], "Ti from the precursor alone, if its residues can form solids, and its carbon graphite, with no barrier": [0, 0, 0, 0, 0, 0, 0], "C left in broken ligands by its first dose": [0, 0, 0, 0, 0, 0, 0], "at_400_°C_where_the_cycles_give_no_growth": {"left_on_each_nm2": {"Si*": 3.8}, "most_limiting_step": "Ti(C6H6)2* → Ti(C6H6)* + C6H6*, in the dose and purge of Ti(C6H6)2. Its barrier on the bare face is 0.31 eV. Made ten times faster both ways, it raises the growth a few cycles later from 0.00097 to 0.0096, the most of 3 tried that pile up no residue. Over the last 20 of 200 more cycles the mean growth is 0.0096 with that haste, and 0.00097 without."}}, "rev-vdW-DF2, if every adsorbate crowds every other": {"50 to 75 °C": "no growth of TiSi2, with solid SiC favoured", "100 to 425 °C": "no growth of TiSi2, with solid C favoured", "450 to 525 °C": "no growth of TiSi2, with solid TiC favoured", "550 °C": "no growth of TiSi2, with solid TiC favoured; the precursor by itself deposits more if its residues can form TiC", "575 to 625 °C": "unlimited growth, off the film's composition, with solid TiC favoured", "650 °C": "unlimited growth, off the film's composition, with solid C favoured"}, "rev-vdW-DF2, if a metal atom can join or leave the film with one halogen, as at a kink": {"50 to 75 °C": "no growth of TiSi2, with solid SiC favoured", "100 to 550 °C": "no growth of TiSi2, with solid C favoured", "575 to 600 °C": "self-limited growth, with solid C favoured", "625 to 650 °C": "self-limited growth, with solid C favoured; the precursor by itself deposits more if its residues can form TiC"}}, "one_simulated_cycle": {"about": "Cycle 38 of rev-vdW-DF2's simulation at 575 °C, on each nm². Only the largest amounts are given.", "doses": [{"dose": "Ti(C6H6)2", "gases_given_off_less_taken_up": {"H2(g)": 0.27, "C6H6(g)": 0.2, "Ti(C6H6)2(g)": -0.19, "C2H2(g)": 0.13}, "left_after_its_purge": {"Si*": 13, "C2*": 2.8, "CHCC*": 2.5, "C*": 0.45}, "change_in_solids": {"TiSi2(s)": 0.17}}, {"dose": "SiH2I2", "gases_given_off_less_taken_up": {"SiH2I2(g)": -1.9, "H2(g)": 1.6, "SiI2(g)": 1.5, "I(g)": 0.67, "C2H2(g)": 0.41, "I2(g)": 0.02, "HI(g)": 0.005}, "left_after_its_purge": {"Si*": 13, "C2*": 2.7, "CHCC*": 2.2, "C*": 0.63}, "change_in_solids": {}}]}, "simulated_window_up_to_400_°C": {"rev-vdW-DF2": "none", "r²SCAN+rVV10": "none", "optB88-vdW": "none", "RPBE": "none", "agreement": "No functional has one.", "rev-vdW-DF2, if every adsorbate crowds every other": "none", "rev-vdW-DF2, if a metal atom can join or leave the film with one halogen, as at a kink": "none"}}